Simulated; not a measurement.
{"material": "amorphous SiO₂/largely crystalline HfO₂ with an oxide layer of 50% Al and 50% Hg", "family": "dipole layers between amorphous silica and largely crystalline hafnia", "design": {"dopant": "Hg", "codopant": "Al", "share": 50}, "added_cations_1e14_per_cm2": {"Al": 3.63, "Hg": 3.63}, "method": "Learned potentials made this structure. NEP89 quenched the two films, and PET-MAD relaxed them, and then, with every mass set to 25 u, melted the middle of the stack at 5000 K, held it at 3200 K for 4.5 ps, cooled it to 1400 K in 9 ps and then to 100 K, and relaxed it. r²SCAN at 500 eV (PAW, Γ point, dipole correction) then relaxed it for up to 12 steps, towards 0.12 eV/Å. Atoms tagged 0 stayed where the potentials put them, and those tagged 2 moved as one body. The undoped stacks' and crystalline oxides' values were calculated beforehand in the DFT code, with the same PAW files. A threshold shift is the vacuum step of a blank, which is the same stack with a layer of HfO₂, less this stack's.", "check_against_measurements": "This method missed its check: for six elements, differences between mean shifts were 0.32 V off, where 0.25 was allowed and predicting no change gives 0.44. That supports a large change's direction, and not its size. The other quantities are unchecked. Measured with Al alone, in other stacks: +40 mV for each 10¹⁴/cm² (Suarez-Segovia et al., IEEE Electron Device Letters), and +0.12 V for 0.56 nm of its oxide (Zheng et al., IEEE Transactions on Electron Devices, 2022). No measured shift was compared for Hg.", "limits": "There is no silicon channel, gate metal or fixed charge, and the layer was put at the interface by hand. The potentials have no explicit long-range electrostatics. PET-MAD's energies favour large dipoles more than r²SCAN's do, so it probably exaggerates differences between layers. The slab's free faces can set its gap. The melt's height is fixed by an assumed volume for each oxide, which the added thickness mostly repeats.", "note": "This is one small glass. Its step scatters from glass to glass by 0.6 to 1.2 V, depending on the layer, so only the mean of many is a prediction. A state's shares are as the DFT code divides it among the atoms, and another division would give other shares.", "zero_of_the_shifts": "The blank only adds HfO₂ to HfO₂, which should shift nothing, yet its vacuum step lies 0.26 ± 0.05 V from that of the stack with no layer, for an unknown cause. So the zero of these shifts is unsure by about that much, and those from the blank were mostly more negative than the measured ones.", "threshold_shift_of_all_cells_V": {"mean": -0.323, "standard_error": 0.075, "cells": 103, "mean_from_the_stack_with_no_layer": -0.052}, "r2SCAN": {"vacuum_step_hafnia_less_silica_eV": -0.868, "slab_gap_eV": 1.087, "highest_filled_state_shares": {"O": 0.9, "Si": 0.0, "Hf": 0.03, "Al": 0.01, "Hg": 0.06}, "lowest_empty_state_shares": {"O": 0.44, "Si": 0.01, "Hf": 0.03, "Al": 0.0, "Hg": 0.52}, "threshold_shift_V": 0.072, "largest_force_left_eV_per_angstrom": 0.818, "dopants": {"Al": {"effective_coordination_number": 4.17, "oxygen_bond_angstrom": 1.787, "share_of_its_oxygens_on_Si": 0.13, "share_of_its_oxygens_on_Hf": 0.8}, "Hg": {"effective_coordination_number": 2.41, "oxygen_bond_angstrom": 2.118, "share_of_its_oxygens_on_Si": 0.2, "share_of_its_oxygens_on_Hf": 0.7}}, "Si_O_Si_bridges": 45, "oxygens_on_one_Si": 6, "O_O_bonds": 0}, "structure_from_the_learned_potentials": {"cell_angstrom": [10.5, 10.5, 29.0], "elements": "O Si O O Si O O O Si O O O Si Si O O Si O O Si Si Si O O O O O O O Si Si O O Si O Si Si O Si O O O O O O O Si O O Si O Si O Si O Si O O O Si O O O Si O O Si Si O O O O O O Hf O O Hf O Hf O Hf O O Hf O O O O O O Hf O O Hf Hf O O Hf O Hf O O O O O O Hf Hf Hf O Hf O Hf Hf O Hf O O O O Hf O O O Hf Hf O O Hf O O O Hf O O Hf O O O Hf O O O O Al O O O Al Hg O O Al Al O Hg O O Hg O Hg", "tags": "111010011110011110000000011011011100110100001000111110100110100100001011222122221211212122112121111122112111112221121122112212211222121112221221111111111111111111", "positions_angstrom": [[0.102, 7.246, 15.413], [9.615, 9.934, 12.312], [5.93, 6.104, 9.279], [5.727, 4.44, 7.51], [6.306, 7.726, 14.341], [9.86, 3.636, 6.11], [4.069, 10.345, 7.849], [7.505, 7.696, 10.463], [0.788, 1.846, 11.965], [6.856, 3.836, 9.86], [2.994, 9.45, 11.811], [3.89, 1.062, 5.507], [5.192, 7.603, 6.295], [6.05, 0.895, 11.068], [0.672, 5.186, 10.368], [3.146, 5.912, 9.436], [1.55, 6.293, 9.568], [2.062, 2.992, 5.859], [9.553, 6.292, 6.268], [6.739, 4.906, 8.668], [4.602, 10.347, 6.304], [10.162, 10.208, 6.736], [0.714, 2.523, 8.047], [4.682, 3.587, 5.422], [3.867, 2.398, 7.765], [8.54, 9.754, 13.474], [2.223, 1.333, 12.487], [0.279, 1.008, 5.939], [8.896, 2.232, 9.391], [8.481, 8.656, 9.609], [3.622, 2.554, 6.146], [1.523, 7.676, 10.445], [4.755, 1.084, 12.06], [6.146, 8.219, 11.202], [6.201, 0.14, 6.471], [4.479, 6.776, 9.138], [1.815, 8.318, 11.949], [0.714, 1.544, 10.382], [4.22, 1.172, 8.791], [3.189, 0.925, 10.011], [7.399, 4.626, 5.534], [4.439, 8.884, 5.597], [8.222, 4.952, 7.982], [5.248, 6.187, 5.5], [5.657, 1.296, 9.524], [1.017, 6.368, 7.976], [5.783, 4.693, 5.918], [9.318, 7.638, 8.604], [5.575, 9.151, 14.732], [10.418, 4.669, 11.745], [5.714, 6.359, 14.945], [3.287, 0.524, 11.591], [10.045, 1.009, 12.542], [8.778, 4.847, 6.435], [6.339, 9.83, 11.193], [7.301, 9.563, 6.974], [8.658, 9.953, 6.195], [0.761, 3.402, 12.324], [2.186, 7.206, 13.056], [10.303, 7.266, 7.36], [7.284, 1.867, 11.473], [10.142, 0.188, 8.29], [4.367, 7.405, 7.665], [8.039, 2.99, 10.544], [7.586, 9.566, 8.577], [0.325, 8.695, 6.706], [10.347, 1.604, 9.058], [0.586, 2.57, 6.431], [8.966, 4.018, 11.367], [6.732, 8.081, 6.572], [9.2, 9.615, 10.727], [4.773, 7.871, 10.353], [8.744, 9.424, 21.563], [5.245, 6.701, 21.762], [1.746, 8.176, 23.148], [8.134, 5.01, 14.874], [3.487, 1.78, 23.572], [10.492, 0.339, 22.042], [5.238, 4.172, 21.566], [10.492, 5.588, 22.049], [3.683, 1.164, 15.904], [5.247, 8.175, 23.153], [5.377, 2.426, 17.857], [1.902, 5.088, 14.91], [6.993, 0.337, 22.049], [3.491, 5.385, 20.007], [6.991, 1.777, 23.577], [8.838, 2.119, 17.914], [10.495, 9.471, 23.515], [1.743, 6.701, 21.76], [7.738, 7.854, 15.164], [8.805, 3.93, 19.344], [1.742, 1.452, 21.756], [7.983, 4.85, 17.751], [8.739, 2.924, 23.153], [1.758, 4.224, 19.44], [3.51, 0.199, 19.898], [3.385, 8.147, 19.547], [7.021, 1.229, 18.079], [2.343, 5.322, 17.753], [1.739, 2.923, 23.149], [6.998, 9.471, 23.525], [10.484, 5.261, 19.919], [7.104, 2.786, 19.65], [3.495, 7.031, 23.572], [6.744, 0.117, 19.854], [2.141, 9.239, 15.361], [5.341, 3.829, 19.445], [3.974, 9.584, 15.86], [1.795, 9.388, 19.383], [10.492, 1.776, 23.573], [3.493, 5.588, 22.047], [8.744, 6.702, 21.761], [3.537, 1.494, 17.925], [0.199, 1.421, 18.106], [8.742, 1.454, 21.76], [3.878, 6.624, 18.29], [0.026, 0.072, 19.74], [3.497, 9.474, 23.524], [10.496, 7.029, 23.576], [1.891, 0.254, 17.892], [8.183, 9.883, 15.515], [5.25, 9.422, 21.567], [5.243, 1.45, 21.763], [3.43, 2.928, 19.422], [8.746, 8.175, 23.15], [6.992, 5.587, 22.05], [10.313, 4.704, 16.735], [7.066, 5.33, 20.01], [3.492, 0.338, 22.046], [6.983, 4.22, 23.527], [1.749, 9.422, 21.562], [3.894, 7.773, 16.733], [5.239, 2.925, 23.152], [5.374, 5.262, 18.023], [5.825, 7.579, 18.892], [5.168, 9.34, 19.467], [8.734, 4.174, 21.569], [6.997, 7.027, 23.578], [1.74, 4.172, 21.566], [8.985, 6.078, 16.269], [10.485, 4.219, 23.523], [3.488, 4.222, 23.524], [4.815, 10.292, 17.714], [0.461, 9.038, 12.485], [6.945, 6.224, 18.477], [1.699, 2.807, 17.353], [7.252, 1.234, 15.813], [0.204, 2.793, 19.524], [0.957, 6.424, 14.058], [7.67, 3.142, 15.251], [7.59, 9.89, 17.477], [10.018, 10.079, 16.266], [0.745, 8.746, 16.262], [1.469, 4.424, 16.508], [8.361, 7.215, 17.938], [3.907, 5.597, 14.749], [10.355, 5.77, 12.88], [6.186, 7.639, 12.703], [4.576, 2.826, 14.721], [0.912, 8.305, 18.003], [8.905, 8.883, 19.146]]}, "structure_after_r2SCAN": {"cell_angstrom": [10.5, 10.5, 29.0], "elements": "O Si O O Si O O O Si O O O Si Si O O Si O O Si Si Si O O O O O O O Si Si O O Si O Si Si O Si O O O O O O O Si O O Si O Si O Si O Si O O O Si O O O Si O O Si Si O O O O O O Hf O O Hf O Hf O Hf O O Hf O O O O O O Hf O O Hf Hf O O Hf O Hf O O O O O O Hf Hf Hf O Hf O Hf Hf O Hf O O O O Hf O O O Hf Hf O O Hf O O O Hf O O Hf O O O Hf O O O O Al O O O Al Hg O O Al Al O Hg O O Hg O Hg", "tags": "111010011110011110000000011011011100110100001000111110100110100100001011222122221211212122112121111122112111112221121122112212211222121112221221111111111111111111", "positions_angstrom": [[-0.091, 7.086, 15.137], [9.611, 9.896, 12.215], [5.922, 6.083, 9.327], [5.727, 4.44, 7.51], [6.164, 7.428, 14.098], [9.86, 3.636, 6.11], [4.069, 10.345, 7.849], [7.517, 7.721, 10.435], [0.742, 1.838, 11.977], [6.799, 3.774, 9.809], [2.973, 9.464, 11.81], [3.89, 1.062, 5.507], [5.192, 7.603, 6.295], [6.052, 0.854, 11.064], [0.719, 5.112, 10.291], [3.166, 5.886, 9.443], [1.571, 6.265, 9.534], [2.062, 2.992, 5.859], [9.553, 6.292, 6.268], [6.739, 4.906, 8.668], [4.602, 10.347, 6.304], [10.162, 10.208, 6.736], [0.714, 2.523, 8.047], [4.682, 3.587, 5.422], [3.867, 2.398, 7.765], [8.437, 9.635, 13.25], [2.213, 1.378, 12.459], [0.279, 1.008, 5.939], [8.866, 2.184, 9.351], [8.497, 8.666, 9.574], [3.622, 2.554, 6.146], [1.532, 7.668, 10.377], [4.737, 1.092, 12.053], [6.12, 8.191, 11.107], [6.201, 0.14, 6.471], [4.479, 6.776, 9.138], [1.803, 8.3, 11.874], [0.686, 1.536, 10.397], [4.22, 1.172, 8.791], [3.175, 0.953, 10.003], [7.399, 4.626, 5.534], [4.439, 8.884, 5.597], [8.222, 4.952, 7.982], [5.248, 6.187, 5.5], [5.657, 1.236, 9.53], [1.017, 6.368, 7.976], [5.783, 4.693, 5.918], [9.318, 7.638, 8.604], [5.472, 8.869, 14.524], [10.372, 4.648, 11.623], [5.599, 6.045, 14.697], [3.247, 0.538, 11.566], [10.043, 0.948, 12.567], [8.778, 4.847, 6.435], [6.306, 9.797, 11.277], [7.301, 9.563, 6.974], [8.658, 9.953, 6.195], [0.649, 3.392, 12.32], [2.192, 7.159, 12.947], [10.303, 7.266, 7.36], [7.274, 1.843, 11.464], [10.142, 0.188, 8.29], [4.367, 7.405, 7.665], [8.0, 2.954, 10.479], [7.586, 9.566, 8.577], [0.325, 8.695, 6.706], [10.347, 1.604, 9.058], [0.586, 2.57, 6.431], [8.928, 4.016, 11.238], [6.732, 8.081, 6.572], [9.226, 9.661, 10.633], [4.748, 7.962, 10.242], [8.354, 9.162, 21.057], [4.855, 6.439, 21.256], [1.356, 7.913, 22.642], [7.994, 4.812, 14.3], [3.097, 1.518, 23.065], [10.102, 0.077, 21.535], [4.848, 3.91, 21.059], [10.102, 5.326, 21.542], [3.31, 0.909, 15.36], [4.857, 7.913, 22.646], [4.977, 2.145, 17.349], [1.803, 4.889, 14.526], [6.603, 0.075, 21.543], [3.149, 5.103, 19.495], [6.601, 1.515, 23.071], [8.442, 1.896, 17.429], [10.105, 9.208, 23.009], [1.353, 6.439, 21.254], [7.624, 7.589, 14.812], [8.438, 3.67, 18.865], [1.352, 1.189, 21.25], [7.681, 4.611, 17.208], [8.349, 2.662, 22.646], [1.338, 3.953, 18.964], [3.143, -0.048, 19.382], [3.037, 7.89, 19.051], [6.65, 1.024, 17.695], [1.966, 5.027, 17.292], [1.349, 2.661, 22.643], [6.608, 9.209, 23.019], [10.088, 5.012, 19.392], [6.698, 2.547, 19.176], [3.104, 6.769, 23.065], [6.343, -0.129, 19.386], [1.793, 9.125, 15.012], [4.93, 3.59, 18.965], [3.661, 9.237, 15.44], [1.43, 9.143, 18.949], [10.101, 1.514, 23.067], [3.103, 5.326, 21.54], [8.354, 6.44, 21.255], [3.102, 1.241, 17.489], [-0.218, 1.071, 17.586], [8.352, 1.192, 21.253], [3.489, 6.352, 17.838], [-0.349, -0.173, 19.244], [3.107, 9.211, 23.017], [10.106, 6.767, 23.07], [1.517, -0.033, 17.404], [7.86, 9.638, 15.196], [4.86, 9.16, 21.06], [4.853, 1.188, 21.257], [3.038, 2.654, 18.94], [8.356, 7.913, 22.643], [6.602, 5.324, 21.544], [10.044, 4.4, 16.075], [6.672, 5.078, 19.473], [3.102, 0.075, 21.54], [6.592, 3.957, 23.02], [1.359, 9.16, 21.056], [3.483, 7.394, 16.159], [4.849, 2.663, 22.645], [4.989, 4.981, 17.493], [5.446, 7.319, 18.314], [4.795, 9.063, 18.98], [8.343, 3.912, 21.062], [6.606, 6.765, 23.071], [1.349, 3.91, 21.06], [8.769, 5.858, 15.821], [10.094, 3.957, 23.016], [3.098, 3.96, 23.017], [4.379, 9.986, 17.209], [0.435, 8.985, 12.394], [6.572, 5.948, 17.925], [1.375, 2.48, 16.824], [6.932, 1.077, 15.305], [-0.185, 2.55, 18.957], [0.895, 6.355, 13.853], [7.533, 2.993, 14.806], [7.218, 9.696, 17.077], [9.694, 9.952, 16.008], [0.438, 8.611, 15.962], [1.202, 4.09, 16.009], [8.024, 6.97, 17.488], [3.753, 5.395, 14.523], [10.263, 5.831, 12.662], [6.03, 7.383, 12.487], [4.943, 1.902, 14.498], [0.562, 8.018, 17.631], [8.41, 8.465, 18.9]]}, "run_times": ["melt and quench of 2 cells with the learned potential PET-MAD, 64 runs (162 atoms): 2,296 to 6,358 s each on 4 vCPUs (AMD EPYC, Intel Xeon).", "r²SCAN relaxation, 126 runs (162 atoms): 115 to 1,462 s each on 16 vCPUs (AMD EPYC, Intel Xeon).", "HSE06 single point, 4 runs (162 atoms): 617 to 666 s each on 16 vCPUs (AMD EPYC)."]}